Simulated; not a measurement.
{"formula": "La2Sc2CBi2", "space_group": "I4/mmm", "property": "optical response and colour of a metal", "method": {"name": "r²SCAN+rVV10", "program": "dft", "known_error": "In our tests on 21 metals, its reflectance near 633 nm missed the measured one by 4 percentage points in the median, but by 19 to 28 in copper, TiN and AuAl₂, and in an earlier test by 38 in VN."}, "notes": ["The spectrum is that of independent particles, without local fields or spin–orbit coupling. The free electrons' damping isn't calculated, but taken as 0.1 eV. The transitions between bands are smeared by 0.1 eV, and their lifetimes, which would smooth peaks and dips, are left out.", "A reflectance is a flat surface's at normal incidence, and the colour is that of its mirror reflection in daylight. They and ε are means over polarisations. The film is free-standing and has that mean ε, and the sunlight is AM1.5G. The sphere is far smaller than the wavelength, and a value for a range is a mean over photon energy.", "These are the figures of the magnetic order that is given, and can change much with that order. The plasma energy and colour can be far off if the moments are false. r²SCAN+rVV10 misplaces the f levels of La, so the transitions from or to them are unreliable.", "The lowest plasmon is taken as the first energy at which ε₁ rises through zero with an ε₂ under 2, or under 5 if that zero is sharp. The strongest peak of energy loss can lie far higher. Over 8 eV ε₁ often grazes zero, so the plasmon can be many eV wide, and another zero could have counted. Its energy hasn't been tested against measurement."], "caution": "The crystal's structure or ground state is in some doubt; see the notes after the results.", "values": {"unscreened_plasma_energy_of_free_electrons_eV": 2.52, "least_unscreened_plasma_energy_over_polarisations_eV": 2.27, "polarisation_of_plasmon_and_onset": "across c", "lowest_plasmon_eV": 13.77, "interband_onset_eV": null, "reflectance_percent": {"450 nm": 40, "550 nm": 37, "633 nm": 34, "650 nm": 34}, "permittivity_at_633_nm": {"ε1": 8.0, "ε2": 8.8}, "interband_ε2": {"0.5 eV": 38, "0.75 eV": 19, "1 eV": 14, "1.25 eV": 9.8, "1.5 eV": 8.1, "2 eV": 8.8, "3 eV": 12, "5 eV": 10}, "colour_CIELAB": {"L*": 67, "a*": -2, "b*": -3, "C*": 4}, "sunlight_absorbed_by_an_opaque_piece_percent": 59, "daylight_through_a_10_nm_film_percent": 38, "width_of_hyperbolic_range_eV": 0.0, "absorption_of_a_small_sphere_in_water_um2_per_um3": {"400 to 700 nm": 12, "700 to 1350 nm": 8.9}, "mean_interband_ε2_from_800_to_2500_nm": 16}, "structure": {"cell": {"a": 4.63, "c": 16.652}, "sites": [["La", "4e", 0, 0, 0.1616], ["Sc", "4c", 0, 0.5, 0], ["C", "2a", 0, 0, 0], ["Bi", "4e", 0, 0, 0.3699]], "relaxed_in": "r²SCAN+rVV10", "starting_structure": "a calculated one from the Alexandria database"}, "ground_state": {"method": "r²SCAN+rVV10", "program": "dft", "energy_above_hull_meV_per_atom": 0, "magnetic_order": "ferromagnetic", "kind_of_order_is_decided_in_this_method": false}, "notes_on_the_results": {"notes": ["The free electrons' plasma energy is 2.52 eV (2.6 across c and 2.3 along c). The plasmon is given for light polarised across c, where the crystal conducts best. That polarisation's ε₁ first rises through zero at 1.27 eV, but with an ε₂ of 9.7 that is too damped to count as a plasmon. The lowest zero that is sharp, or has little loss, is the plasmon at 13.77 eV.", "Up to 8 eV, the mean ε₂ of the transitions between bands has local peaks of 12 at 2.7 eV and 12 at 4.3 eV. For light polarised across c, the ε₂ of the transitions between bands is already over 1 at 0.3 eV, the lowest energy that is looked at, so no onset is given. A clear window, in which it stays under 1 just above the plasmon, is looked for only where the plasmon lies under 5 eV.", "At 633 nm, depending on the polarisation, it reflects 33% across c and 37% along c, a contrast of 3 points by the unrounded values.", "Between 0.5 and 5 eV, a small sphere of it in water absorbs with its most prominent peak at 1.32 eV, where its cross-section for each volume is 11 μm² per μm³ and ε is 0.91 + 9.0i for the polarisation that absorbs most. By 5 eV that cross-section has risen further, to 46. The sphere's plasmon needs ε₁ near −3.5 and a small ε₂.", "From 4.48 eV to 5.17 eV, ε₁ is negative for one polarisation and positive for another, and that is the widest of several such stretches. But to count as hyperbolic it has to be larger in size than ε₂ in both, and no such range is 0.05 eV wide. Within that stretch it comes nearest at 4.56 eV, where ε is 0.91 + 11i across c and −0.91 + 12i along c.", "The remaining notes are on the crystal's structure and ground state.", "The magnetic order is undecided, since a rougher run with opposed spins, which are slight within the atomic spheres, ended near or below parallel spins and wasn't followed up. DFT often gives a metal weak moments that the real one lacks, so this one's may not be real."]}, "run_times": {"this_property": ["r²SCAN+rVV10 single point with independent-particle optics (7 atoms, 512 k-points, 84 empty bands, k·p interpolation between the k-points, spin-polarised): 5.4 min on 16 vCPUs (AMD EPYC)."]}}